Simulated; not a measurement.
{"formula": "MgWO4", "space_group": "P2/c", "property": "orbital make-up of the electronic states", "method": {"name": "r²SCAN, with Löwdin's projections of the states", "program": "our DFT code", "known_error": "In our tests on 61 crystals, our DFT code and VASP agreed within 0.05 eV on a centre and 1 point on a share nine times in ten, but another choice of orbitals often changes a share by 10 to 60% of itself, and typically moves a centre by 0.1 eV, or by 0.3 for an early metal's d and 0.7 for a metal's p."}, "notes": ["Our DFT code projects the states on free atoms' orbitals, made orthogonal by Löwdin's method, and our own script averages over energy, so counts and shares are approximate.", "A shell's centre is the mean energy of the middle 80% of its filled states, over all its element's atoms, and its marks are the means around their 10% and 90% points. Its count includes its share of the bonds, so a formally empty shell has one too.", "What a shell has below the lowest energy that is counted, as in the 2s bands of N, O and F, is left out, so its count can be short.", "Energies are from the valence-band top, and states are counted down to −12 eV. A shell may have gaps between its marks, so its centre is a mean and needn't be a level. Weight in a distant band can pull a mark far out, and the centre too.", "The shares of the highest filled and the lowest empty state are means over any states that are degenerate with them. Those within 0.3 eV can differ, since a flatter band nearby can outweigh that state.", "The rest of the states lies in shells that aren't named, such as most elements' outer s, or in no orbital, as between the atoms. Most metals' empty p shells aren't projected on, so their neighbours' counts and shares take in part of that weight.", "These states are calculated without spin–orbit coupling, which would split W 5d.", "The remaining notes are on the crystal's structure and ground state.", "A crystal with this formula and space group has been made, but this one began from another, predicted structure, and needn't have the same arrangement of atoms.", "In a wide-gap oxide of Ti, V, Nb, Ta, Mo or W, the gap in r²SCAN is typically 0 to 15% below the measured edge of absorption, by our tests."], "structure": {"cell": {"a": 5.428, "b": 5.452, "c": 5.526, "beta": 116.69}, "sites": [["Mg", "2e", 0, 0.1315, 0.25], ["W", "2f", 0.5, 0.6497, 0.25], ["O", "4g", 0.222, 0.1359, 0.6739], ["O", "4g", 0.3104, 0.3854, 0.349]], "relaxed_in": "r²SCAN", "starting_structure": "a calculated one from the Alexandria database"}, "values": {"filled_shells": {"W 5d": {"electrons_per_atom": 3.0, "centre_eV": -4.18, "lower_mark_eV": -5.6, "upper_mark_eV": -2.0}, "O 2p": {"electrons_per_atom": 5.0, "centre_eV": -2.36, "lower_mark_eV": -5.1, "upper_mark_eV": -0.6}}, "shares_within_0.3_eV_of_the_valence_band_top_percent": {"O 2p": 98, "W 5d": 1, "the rest": 1}, "shares_within_0.3_eV_of_the_conduction_band_bottom_percent": {"W 5d": 74, "O 2p": 22, "the rest": 5}, "shares_of_the_highest_filled_state_percent": {"O 2p": 99, "the rest": 1}, "shares_of_the_lowest_empty_state_percent": {"W 5d": 76, "O 2p": 18, "the rest": 6}}, "ground_state": {"method": "r²SCAN", "program": "our DFT code", "energy_above_hull_meV_per_atom": 51, "magnetic_order": "none"}, "notes_on_the_results": {"notes": ["The remaining notes are on the crystal's structure and ground state.", "The crystal lies 51 meV per atom above another structure of this formula, a measured one (COD 9013903) in space group P2/c too but 10% smaller in volume."]}, "run_times": {"this_property": ["Our DFT code, r²SCAN single point with density of states (12 atoms, 5×5×5 k-mesh, 1,320-point k-mesh for the density of states): 18 s on 16 vCPUs (AMD EPYC)."]}}